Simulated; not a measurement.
{"material": "Rh(001) on NaCl(001) (rock salt structure)", "family": "metal films on oxides and halides", "design": {"metal": "Rh(001)", "substrate": "NaCl(001)"}, "interface": "Rh(001) on NaCl(001) (rock salt structure)", "metal_structure": "fcc", "model": "A clean film on a clean face, at 0 K. It is strained to a common cell with at least six of its atoms to a layer, and never to a smaller one or a multiple of that, even where the two lattices match, so it usually meets the face at many different sites. The work of adhesion is the work to part them, or twice the metal's surface energy if that is less. The contact angle follows from it by the Young–Dupré equation.", "method": "r²SCAN+rVV10 with PAW at 450 eV, in the DFT code. The learned potential PET-MAD searched for the face's reconstruction and the film's placing, and DFT relaxed the lowest that it found, with the ceramic's lower half held and the film's outer layers rigid. There is no dipole correction. Each material's crystal and surface energy, and an insulator's band edges, were calculated once beforehand, and aren't among this design's timed runs.", "check_against_measurements": {"summary": "The work of adhesion was compared with published wetting, mostly read at second hand (Harding 1970, Ogino 1973, Li 1992, Gladkikh 2015, and others). Nearly all is of liquid drops, whose works were divided by 0.78, the median ratio of the liquids' measured tensions to the calculated surface energies. On 46 pairs, changes were 0.73 J/m² off, against 0.84 for predicting none, but changes of substrate alone were no better than predicting none, and Fe, Co and Ni on silica came out about 1 J/m² too low. So the least change is supported only for a change of metal. A single contact angle, fitted to all pairs, does better, at 0.60. Pairs that reacted in the laboratory were left out, though some are allowed here, such as Ti on MgO. The angle was not scored, and the height and the barrier are unchecked. Three pairs that were found later, on Y₂O₃ and BaTiO₃, were missed by 0.4 to 0.6 J/m², and leave those figures nearly as they are. Only 16 of the listed crystals were compared, so the rest are unchecked, as are films of Sb, Bi and compounds.", "properties": {"work of adhesion": {"bar": "missed, with an error in a change of 0.73 J/m² where at most 0.45 was allowed, and 73% of signs right where 80% were needed", "least_change_taken_as_resolved": "0.8 J/m²"}}, "failed": {"a work of adhesion's change between two substrates": "an error in a change of 0.68 J/m², against a bar of 0.45 and 0.60 for predicting no change"}}, "work_of_adhesion_J_per_m2": 0.63, "work_to_part_J_per_m2": 0.63, "work_to_part_before_sides_relax_J_per_m2": 0.7, "work_to_part_by_PET_MAD_J_per_m2": 0.29, "given_back_as_sides_relax_J_per_m2": {"film": 0.04, "ceramic": 0.02}, "contact_angle_degrees": 143, "metal_surface_energy_J_per_m2": 3.08, "ceramic_surface_energy_mean_of_both_faces_J_per_m2": 0.27, "first_layer_above_highest_ceramic_atom_angstrom": 2.59, "first_layer_to_nearest_ceramic_atom": {"Rh–Na": {"least_angstrom": 2.88, "mean_angstrom": 3.17, "film_atoms": 17, "film_atoms_near_the_least": 10, "near_means_within_angstrom": 0.35}, "Rh–Cl": {"least_angstrom": 2.58, "mean_angstrom": 3.11, "film_atoms": 17, "film_atoms_near_the_least": 6, "near_means_within_angstrom": 0.35}}, "in_the_top_angstrom_of_a_cell_of_the_bare_face": "1 Cl and 1 Na", "area_angstrom2": 124.0, "film_principal_strains": [0.0081, 0.0081], "angle_as_laid_between_film_shortest_in_plane_bond_and_face_shortest_repeat_degrees": 31.0, "k_mesh": [3, 3, 1], "electron_barrier_with_HSE06_edges_eV": 2.55, "ceramic_HSE06_gap_on_its_mesh_eV": 6.65, "barrier_range_over_the_middle_atoms_eV": 0.26, "barrier_definition": "The bulk's HSE06 conduction edge, lined up on the electrostatic potential at the slab's middle atoms, less the slab's r²SCAN+rVV10 Fermi level. The range is the span of those atoms' line-ups. That span is between single sites of a thin, relaxed slab, and isn't the mean's error. In 173 test designs the innermost atoms alone moved the mean by at most about 0.25 eV.", "bulk_HSE06_and_r2SCAN_edges_seconds_on_16_CPUs": 3, "structure_relaxed_by_PET_MAD": {"cell_angstrom": [[7.873, 7.873, 0.0], [-7.873, 7.873, 0.0], [0.0, 0.0, 25.04]], "elements": ["Na", "Na", "Na", "Na", "Na", "Na", "Na", "Na", "Cl", "Cl", "Cl", "Cl", "Cl", "Cl", "Cl", "Cl", "Na", "Na", "Na", "Na", "Na", "Na", "Na", "Na", "Cl", "Cl", "Cl", "Cl", "Cl", "Cl", "Cl", "Cl", "Na", "Na", "Na", "Na", "Na", "Na", "Na", "Na", "Cl", "Cl", "Cl", "Cl", "Cl", "Cl", "Cl", "Cl", "Rh", "Rh", "Rh", "Rh", "Rh", "Rh", "Rh", "Rh", "Rh", "Rh", "Rh", "Rh", "Rh", "Rh", "Rh", "Rh", "Rh", "Rh", "Rh", "Rh", "Rh", "Rh", "Rh", "Rh", "Rh", "Rh", "Rh", "Rh", "Rh", "Rh", "Rh", "Rh", "Rh", "Rh", "Rh", "Rh", "Rh", "Rh", "Rh", "Rh", "Rh", "Rh", "Rh", "Rh", "Rh", "Rh", "Rh", "Rh", "Rh", "Rh", "Rh", "Rh", "Rh", "Rh", "Rh", "Rh", "Rh", "Rh", "Rh", "Rh", "Rh", "Rh", "Rh", "Rh", "Rh", "Rh", "Rh", "Rh"], "positions_angstrom": [[-1.966, 5.905, 5.595], [-1.966, 9.842, 5.595], [-5.903, 9.842, 5.595], [1.97, 5.905, 5.595], [1.97, 9.842, 5.595], [-5.903, 5.905, 5.595], [-1.966, 13.779, 5.595], [-1.966, 1.969, 5.595], [-3.935, 3.937, 5.5], [-3.935, 7.873, 5.5], [-7.872, 7.873, 5.5], [0.001, 3.937, 5.5], [0.001, 7.873, 5.5], [0.001, 11.81, 5.5], [-3.935, 11.81, 5.5], [3.938, 7.873, 5.5], [-3.937, 3.937, 8.342], [-3.937, 7.873, 8.342], [0.0, 0.0, 8.342], [0.0, 3.937, 8.342], [-0.0, 7.873, 8.342], [0.0, 11.81, 8.342], [3.937, 3.937, 8.342], [3.937, 7.873, 8.342], [-1.968, 5.905, 8.342], [-1.968, 9.842, 8.342], [1.968, 1.968, 8.342], [1.968, 5.905, 8.342], [1.968, 9.842, 8.342], [-5.905, 5.905, 8.342], [5.905, 5.905, 8.342], [-1.968, 1.968, 8.342], [-1.956, 5.927, 11.138], [-1.946, 9.839, 11.187], [-5.896, 9.844, 11.102], [1.96, 5.949, 11.134], [1.938, 9.842, 11.183], [-5.908, 5.887, 11.132], [-1.977, 13.736, 11.132], [-1.977, 1.964, 11.099], [-3.923, 3.899, 11.23], [-3.95, 7.914, 11.215], [-7.853, 7.888, 11.278], [-0.025, 3.925, 11.272], [-0.021, 7.868, 11.102], [0.025, 11.832, 11.126], [-3.985, 11.847, 11.233], [3.98, 7.839, 11.235], [2.737, 14.466, 13.982], [1.35, 12.175, 13.94], [-0.046, 9.85, 13.971], [-1.441, 7.528, 13.95], [5.042, 13.115, 13.976], [0.433, 15.886, 13.857], [-0.968, 13.549, 13.987], [-2.335, 11.248, 13.968], [-3.758, 8.949, 13.899], [-1.903, 17.259, 14.008], [-3.266, 14.945, 13.888], [-4.699, 12.632, 13.894], [1.811, 18.193, 14.007], [3.663, 10.753, 13.898], [-5.628, 16.327, 13.972], [-6.998, 14.027, 13.984], [-0.53, 19.565, 13.86], [4.6, 14.955, 15.768], [3.174, 12.622, 15.766], [1.816, 10.316, 15.77], [0.415, 8.007, 15.774], [-0.983, 5.673, 15.771], [2.247, 16.332, 15.764], [0.886, 14.031, 15.772], [-0.512, 11.696, 15.772], [-1.911, 9.39, 15.771], [-0.047, 17.724, 15.77], [-1.441, 15.4, 15.766], [-2.836, 13.12, 15.759], [-4.201, 10.76, 15.76], [-2.342, 19.122, 15.762], [-3.767, 16.817, 15.762], [-5.133, 14.459, 15.759], [-6.528, 12.18, 15.767], [2.731, 14.484, 17.646], [1.341, 12.168, 17.646], [-0.048, 9.853, 17.646], [-1.437, 7.537, 17.646], [5.046, 13.095, 17.646], [0.415, 15.874, 17.646], [-0.974, 13.558, 17.646], [-2.364, 11.242, 17.646], [-3.753, 8.927, 17.646], [-1.9, 17.263, 17.646], [-3.29, 14.947, 17.646], [-4.679, 12.632, 17.646], [1.804, 18.189, 17.646], [3.657, 10.779, 17.646], [-5.606, 16.337, 17.646], [-6.995, 14.021, 17.646], [-0.511, 19.579, 17.646], [4.583, 14.947, 19.54], [3.194, 12.632, 19.54], [1.804, 10.316, 19.54], [0.415, 8.0, 19.54], [-0.974, 5.685, 19.54], [2.268, 16.337, 19.54], [0.878, 14.021, 19.54], [-0.511, 11.705, 19.54], [-1.901, 9.39, 19.54], [-0.048, 17.726, 19.54], [-1.437, 15.41, 19.54], [-2.827, 13.095, 19.54], [-4.216, 10.779, 19.54], [-2.364, 19.115, 19.54], [-3.753, 16.8, 19.54], [-5.142, 14.484, 19.54], [-6.532, 12.168, 19.54]]}, "structure_relaxed_by_DFT": {"cell_angstrom": [[7.873, 7.873, 0.0], [-7.873, 7.873, 0.0], [0.0, 0.0, 25.04]], "elements": ["Na", "Na", "Na", "Na", "Na", "Na", "Na", "Na", "Cl", "Cl", "Cl", "Cl", "Cl", "Cl", "Cl", "Cl", "Na", "Na", "Na", "Na", "Na", "Na", "Na", "Na", "Cl", "Cl", "Cl", "Cl", "Cl", "Cl", "Cl", "Cl", "Na", "Na", "Na", "Na", "Na", "Na", "Na", "Na", "Cl", "Cl", "Cl", "Cl", "Cl", "Cl", "Cl", "Cl", "Rh", "Rh", "Rh", "Rh", "Rh", "Rh", "Rh", "Rh", "Rh", "Rh", "Rh", "Rh", "Rh", "Rh", "Rh", "Rh", "Rh", "Rh", "Rh", "Rh", "Rh", "Rh", "Rh", "Rh", "Rh", "Rh", "Rh", "Rh", "Rh", "Rh", "Rh", "Rh", "Rh", "Rh", "Rh", "Rh", "Rh", "Rh", "Rh", "Rh", "Rh", "Rh", "Rh", "Rh", "Rh", "Rh", "Rh", "Rh", "Rh", "Rh", "Rh", "Rh", "Rh", "Rh", "Rh", "Rh", "Rh", "Rh", "Rh", "Rh", "Rh", "Rh", "Rh", "Rh", "Rh", "Rh", "Rh", "Rh"], "positions_angstrom": [[-1.966, 5.905, 5.595], [-1.966, 9.842, 5.595], [-5.903, 9.842, 5.595], [1.97, 5.905, 5.595], [1.97, 9.842, 5.595], [-5.903, 5.905, 5.595], [-1.966, 13.779, 5.595], [-1.966, 1.969, 5.595], [-3.935, 3.937, 5.5], [-3.935, 7.873, 5.5], [-7.872, 7.873, 5.5], [0.001, 3.937, 5.5], [0.001, 7.873, 5.5], [0.001, 11.81, 5.5], [-3.935, 11.81, 5.5], [3.938, 7.873, 5.5], [-3.937, 3.937, 8.342], [-3.937, 7.873, 8.342], [0.0, 0.0, 8.342], [0.0, 3.937, 8.342], [0.0, 7.873, 8.342], [0.0, 11.81, 8.342], [3.937, 3.937, 8.342], [3.937, 7.873, 8.342], [-1.968, 5.905, 8.342], [-1.968, 9.842, 8.342], [1.968, 1.968, 8.342], [1.968, 5.905, 8.342], [1.968, 9.842, 8.342], [-5.905, 5.905, 8.342], [5.905, 5.905, 8.342], [-1.968, 1.968, 8.342], [-1.982, 5.936, 11.121], [-1.915, 9.87, 11.153], [-5.906, 9.876, 11.082], [1.921, 5.955, 11.109], [1.913, 9.81, 11.148], [-5.891, 5.888, 11.115], [-1.924, 13.733, 11.104], [-1.975, 1.939, 11.08], [-3.938, 3.839, 11.26], [-3.947, 7.983, 11.248], [-7.815, 7.891, 11.206], [-0.074, 3.924, 11.213], [-0.057, 7.858, 11.033], [0.065, 11.829, 11.05], [-3.99, 11.897, 11.269], [3.991, 7.784, 11.249], [2.726, 14.464, 13.906], [1.335, 12.176, 13.864], [-0.047, 9.85, 13.896], [-1.427, 7.531, 13.874], [5.055, 13.118, 13.901], [0.422, 15.875, 13.761], [-0.977, 13.552, 13.917], [-2.331, 11.235, 13.887], [-3.749, 8.935, 13.792], [-1.896, 17.266, 13.932], [-3.268, 14.953, 13.788], [-4.698, 12.629, 13.796], [1.804, 18.185, 13.931], [3.656, 10.767, 13.791], [-5.632, 16.344, 13.895], [-6.989, 14.029, 13.913], [-0.514, 19.577, 13.763], [4.602, 14.95, 15.687], [3.177, 12.627, 15.685], [1.826, 10.319, 15.689], [0.425, 8.007, 15.703], [-0.981, 5.668, 15.689], [2.249, 16.336, 15.68], [0.889, 14.036, 15.689], [-0.518, 11.698, 15.7], [-1.917, 9.39, 15.69], [-0.046, 17.725, 15.683], [-1.446, 15.406, 15.681], [-2.836, 13.121, 15.674], [-4.208, 10.751, 15.673], [-2.339, 19.117, 15.678], [-3.757, 16.826, 15.674], [-5.127, 14.458, 15.673], [-6.518, 12.175, 15.681], [2.733, 14.484, 17.568], [1.343, 12.168, 17.568], [-0.046, 9.853, 17.568], [-1.435, 7.537, 17.568], [5.048, 13.095, 17.568], [0.417, 15.874, 17.568], [-0.972, 13.558, 17.568], [-2.362, 11.242, 17.568], [-3.751, 8.927, 17.568], [-1.898, 17.263, 17.568], [-3.288, 14.947, 17.568], [-4.677, 12.632, 17.568], [1.806, 18.189, 17.568], [3.659, 10.779, 17.568], [-5.604, 16.337, 17.568], [-6.993, 14.021, 17.568], [-0.509, 19.579, 17.568], [4.585, 14.947, 19.462], [3.196, 12.632, 19.462], [1.806, 10.316, 19.462], [0.417, 8.0, 19.462], [-0.972, 5.685, 19.462], [2.27, 16.337, 19.462], [0.88, 14.021, 19.462], [-0.509, 11.705, 19.462], [-1.899, 9.39, 19.462], [-0.046, 17.726, 19.462], [-1.435, 15.41, 19.462], [-2.825, 13.095, 19.462], [-4.214, 10.779, 19.462], [-2.362, 19.115, 19.462], [-3.751, 16.8, 19.462], [-5.14, 14.484, 19.462], [-6.53, 12.168, 19.462]]}, "notes_on_the_results": {"warnings": ["The ceramic itself would cleave for less than the work of adhesion, at 0.54 J/m²."]}, "run_times": ["search of a film's placings with PET-MAD (116 atoms): 81 s on 16 vCPUs (AMD EPYC).", "r²SCAN+rVV10 relaxation of a slab, 5 runs (48 to 116 atoms): 48 to 836 s each on 16 vCPUs (AMD EPYC, Intel Xeon).", "r²SCAN+rVV10 levels of a slab (116 atoms): 139 s on 16 vCPUs (AMD EPYC)."]}